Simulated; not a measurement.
{"formula": "CrCl3", "space_group": "C2/m", "property": "relaxed structure and ground state", "method": {"name": "r²SCAN+D3", "program": "dft", "in_general": "The crystal is relaxed with density functional theory in a plane-wave PAW code, using r²SCAN+D3, with spin. That is r²SCAN, a meta-GGA functional, with the D3(BJ) correction for dispersion forces. DFT starts from a learned potential's guess (PET-MAD or PET-OMat) where that lies near the starting structure, and from the starting structure too where the guess goes far. A few collinear magnetic orders are tried wherever a moment survives, and the relaxation keeps the starting symmetry unless such an order lowers it. All this is at 0 K, for perfectly ordered crystals, without zero-point energy, spin–orbit coupling or a Hubbard U. D3 adds an attraction between pairs of atoms, whose strength goes by their elements and their numbers of neighbours. It is used with Becke–Johnson damping and without its three-body term. D4 has one, but its pair terms differ too, since they depend on charges and have other fitted numbers. In the binding between layers, chains or molecules, that difference outweighed the triples in about half of 38 crystals that we compared. For some elements the pairs' strength can change abruptly with the number of neighbours, which put steps of up to 75 meV per atom in the energies of their measured crystals as we scaled the cells. Such steps turned up with Cr, Mn, Fe, Co, Ni, Ge, Mo, Tc, Ru, Pd, In, Sn, W, Re, Tl and Pb, though seldom with some of them.", "caveats": ["An early structure has it in P3₂12. This is the accepted one at room temperature, in C2/m."]}, "notes": ["The dispersion term of r²SCAN+D3 can change abruptly with an atom's number of neighbours. As we scaled measured crystals' cells, this put steps of up to 53 meV per atom in the energies of some with Cr. We didn't check this crystal or its elements' references for such a step. One could make its cell and energy wrong."], "caution": "Some of these results are doubtful; see the notes after them.", "values": {"volume_Å3_per_atom": 22.23, "density_g_per_cm3": 2.96, "formation_energy_eV_per_atom": -1.592, "band_gap_eV": 2.38, "least_direct_gap_eV": 2.46, "magnetic_order": "ferromagnetic", "net_spin_moment_μB_per_formula_unit": 3.0, "largest_atomic_spin_moment_μB": 2.7}, "structure": {"cell": {"a": 5.965, "b": 10.326, "c": 6.09, "beta": 108.51}, "sites": [["Cr", "4g", 0, 0.1666, 0], ["Cl", "4i", 0.2202, 0, 0.2323], ["Cl", "8j", 0.2511, 0.3233, 0.2299]], "relaxed_in": "r²SCAN+D3", "starting_structure": "a calculated one from the Materials Project", "before_relaxation": {"space_group": "C2/m", "cell": {"a": 6, "b": 10.383, "c": 6.29, "beta": 107.49}, "sites": [["Cr", "4g", 0, 0.1667, 0], ["Cl", "4i", 0.2135, 0, 0.2234], ["Cl", "8j", 0.2481, 0.3222, 0.2224]]}}, "notes_on_the_results": {"notes": ["Relaxed CrCl₃: space group C2/m, 8 atoms in the primitive cell, 22.23 Å³ per atom, 2.96 g/cm³", "Neighbours: Cr has 6 Cl (4 at 2.34 and 2 at 2.35 Å) [CrCl₆ octahedron, angles 85 to 93°]. Cl1 has 2 Cr at 2.35 Å (94° apart). Cl2 has 2 Cr at 2.34 Å (95° apart). The shortest Cr–Cr distance is 3.44 Å.", "The strongest bonds, judged by their lengths, form layers, and the shortest contact between those is Cl–Cl at 3.62 Å.", "Formation energy: −1.592 eV per atom, from antiferromagnetic bcc Cr (space group Im-3m) and Cl₂ molecules.", "D3's coefficients for Cr aren't steady in this crystal. As its lengths go from 85% to 102%, their change moves D3's energy by 34 meV per atom, by the program s-dftd3. In our tests of HSE06+D3, crystals in which it moved by over 8 meV per atom typically came out 2% larger in volume than in r²SCAN+rVV10, and others 3% smaller. So this cell and its energy may be false.", "Magnetism: undecided, since the lowest states are too close to rank with confidence. One has opposed spins and no net moment, and the results here are for another, which is ferromagnetic, with a net moment of 3.00 μB per formula unit (μ₀M = 0.393 T). The moments within atomic spheres, whose radii are about 0.4 of each atom's shortest bond and so grow with it, are Cr 2.70 μB.", "No state is clearly lower than this one, of those found from 15 collinear starts. On the structure relaxed from parallel spins, rougher runs with fewer k-points give the states these energies in meV per Cr, by the share of Cr–Cr pairs that are opposed: none at 3.44 Å, all at 6.09 Å and all at 6.12 Å, −0.1; none at 3.44 Å, half at 6.09 Å and half at 6.12 Å, 0.0; parallel, 0; 1/3 at 3.44 Å, none at 6.09 Å and none at 6.12 Å, +3.9; all at 3.44 Å, all at 6.09 Å and none at 6.12 Å, +11.1. With the full k-points, and relaxed only where that promised a gain, the best other state lies 0.1 meV per Cr lower. That is within these runs' error, and here parallel spins are shown. The gap depends on the order: in r²SCAN+D3 and on the same k-points, the other state, with opposed spins and no net moment, has a gap that is 0.19 eV wider. The list leaves out further states, from +4.0 up.", "Band gap (r²SCAN+D3): 2.38 eV, indirect, from the zone-boundary point k = (0, 1, 0) to a point near k = (0.14, 1, 0.36). Both edges belong to the majority spin. The least direct gap within one spin is 2.46 eV, at the zone-boundary point k = (0, 1, 0). Here k is in the reciprocal axes of the conventional cell."], "on_the_method": {"caveats": ["D3's coefficients for Cr aren't steady in this crystal. As its lengths go from 85% to 102%, their change moves D3's energy by 34 meV per atom, by the program s-dftd3. In our tests of HSE06+D3, crystals in which it moved by over 8 meV per atom typically came out 2% larger in volume than in r²SCAN+rVV10, and others 3% smaller. So this cell and its energy may be false.", "D3's coefficients change steeply with this crystal's size, which may have given it a false cell, energy, modulus or magnetic order."]}}, "run_times": {"this_calculation": ["r²SCAN+D3 single point, 20 runs: from 6 s (8 atoms, 48 k-points, spin-polarised) to 12 s (16 atoms, 18 k-points, spin-polarised, light settings) on 4 vCPUs (AMD EPYC), summing to 2.9 min.", "r²SCAN+D3 single point, 2 runs (32 atoms, spin-polarised, light settings): 8 s (10 k-points) and 9 s (12 k-points) on 16 vCPUs (AMD EPYC).", "r²SCAN+D3 relaxation, 5 runs (spin-polarised): from 7 s (8 atoms, 240 k-points, 2 steps) to 11 s (16 atoms, 120 k-points, 2 steps) on 16 vCPUs, summing to 47 s.", "r²SCAN+D3 single point with band energies, 3 runs (8 atoms, 240 k-points, spin-polarised): from 9 s (bands at 15 k-points) to 32 s (bands at 10 k-points) on 16 vCPUs, summing to 73 s.", "s-dftd3, D3 dispersion energies at several volumes (8 atoms): 1 s on 4 vCPUs (AMD EPYC).", "Together these used 48 vCPU-minutes."]}}